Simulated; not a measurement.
{"formula": "BaCu13", "space_group": "Fm-3c", "property": "orbital make-up of the electronic states", "method": {"name": "r²SCAN, with Löwdin's projections of the states", "program": "our DFT code", "known_error": "In our tests on 61 crystals, our DFT code and VASP agreed within 0.05 eV on a centre and 1 point on a share nine times in ten, but another choice of orbitals often changes a share by 10 to 60% of itself, and typically moves a centre by 0.1 eV, or by 0.3 for an early metal's d and 0.7 for a metal's p."}, "notes": ["Our DFT code projects the states on free atoms' orbitals, made orthogonal by Löwdin's method, and our own script averages over energy, so counts and shares are approximate.", "A shell's centre is the mean energy of the middle 80% of its filled states, over all its element's atoms, and its marks are the means around their 10% and 90% points. Its count includes its share of the bonds, so a formally empty shell has one too.", "Energies are from the Fermi level, and states are counted down to −12 eV, or −17 for Ba 5p. A shell may have gaps between its marks, so its centre is a mean and needn't be a level. Weight in a distant band can pull a mark far out, and the centre too.", "Densities of states are of both spins, and are converged to about 5%, except beside narrow peaks and in dips. Those at the Fermi level are averaged over about 0.1 eV, so beside a steep edge they take in its tail.", "The empty d shell of Ba is projected on for the shares, and not for the counts.", "The d shell of Ba is wide enough to take in part of the neighbours' states, so its weight at the Fermi level can be too high.", "These states are calculated without spin–orbit coupling, which would split Ba 5p."], "caution": "Some of these results are doubtful; see the notes after them.", "structure": {"cell": {"a": 11.605}, "sites": [["Ba", "8a", 0.25, 0.25, 0.25], ["Cu", "8b", 0, 0, 0], ["Cu", "96i", 0, 0.1142, 0.1792]], "relaxed_in": "r²SCAN", "starting_structure": "a calculated one from the Materials Project"}, "values": {"filled_shells": {"Ba 5p": {"electrons_per_atom": 6.0, "centre_eV": -13.18, "lower_mark_eV": -13.2, "upper_mark_eV": -12.2}, "Cu 3d": {"electrons_per_atom": 9.8, "centre_eV": -3.01, "lower_mark_eV": -4.5, "upper_mark_eV": -1.9}}, "states_at_the_fermi_level_per_eV_per_atom": 0.33, "mean_states_per_eV_per_atom_in_ranges_from_the_fermi_level": {"−1.5 to 0 eV": 0.35, "−0.3 to 0 eV": 0.27, "0 to 0.3 eV": 0.31, "0 to 1.5 eV": 0.37}, "shares_at_the_fermi_level_percent": {"Cu 3d": 28, "Ba 5d": 12, "the rest": 60}, "states_at_the_fermi_level_per_eV_per_atom_of_its_element": {"Ba 5d": 0.55, "Cu 3d": 0.097}}, "ground_state": {"method": "r²SCAN", "program": "our DFT code", "energy_above_hull_meV_per_atom": 0, "magnetic_order": "none"}, "notes_on_the_results": {"notes": ["Within 1.5 eV of the Fermi level the density of states, per eV and atom and averaged over about 0.1 eV, is highest (0.48) at −1.40 eV. Within 1.5 eV of the Fermi level it is lowest (0.24) at −0.20 eV.", "The rest of the states lies in shells that aren't named, such as most elements' outer s, or in no orbital, as between the atoms. At the Fermi level it is so large that the named shells are a poor description. Most metals' empty p shells aren't projected on, so their neighbours' counts and shares take in part of that weight."]}, "run_times": {"this_property": ["Our DFT code, r²SCAN single point with density of states, 2 runs (28 atoms, 6×6×6 k-mesh, 10×10×10 k-mesh for the density of states): 47 to 49 s each on 16 vCPUs (AMD EPYC).", "Of these, the runs added for the analysis of the shells (methods run: r²SCAN) used 13 vCPU-minutes.", "Of these, the runs added for the analysis of the Fermi level (methods run: r²SCAN) used 13 vCPU-minutes.", "A calculation may also rest on runs that weren't added for it."]}}